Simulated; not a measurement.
{"formula": "Sr2ZnP2", "space_group": "Cmc2_1", "property": "dielectric response", "method": {"name": "r²SCAN perturbation theory for the field, and r²SCAN+rVV10 finite displacements for the vibrations, at 0 K", "program": "dft", "known_error": "In our tests against measurements, in r²SCAN, electronic permittivities of main-group and closed-shell compounds were typically 4% too high (65 crystals), and static ones under 20 were 4% off (85, mostly measured at room temperature)."}, "notes": ["In our tests on crystals that have gaps under 1.5 eV and no Pb or Bi, the electronic permittivity was up to 40% off.", "The indices and the reflectance, at normal incidence, hold well below the gap and above the vibrations, and the polarisability is by Clausius and Mossotti's relation. A single permittivity is a mean over directions, and the single index and the reflectance follow from the mean electronic permittivity. The principal indices are listed lowest first, and the birefringence is their spread.", "Tensors have x along a and y in the plane of a and b, and a Born tensor is that of the atom at its site's listed position, with a row for each direction of the field. An element's sites are numbered in the structure's order.", "The listed frequencies are harmonic, at Γ and transverse, with each degenerate set given once. Stability away from Γ wasn't calculated.", "The static permittivity is for a cell that keeps its shape, so it leaves out any part from a piezoelectric strain.", "The remaining notes are on the crystal's structure and ground state.", "The gap in r²SCAN+rVV10 is typically 20 to 30% too narrow, by our tests."], "caution": "Some of these results are doubtful; see the notes after them.", "values": {"static_permittivity": 16.7, "electronic_permittivity": 8.26, "ionic_permittivity": 8.39, "refractive_index": 2.87, "principal_refractive_indices": [2.824, 2.898, 2.901], "birefringence": 0.077, "reflectance_below_the_gap": 0.234, "electronic_polarisability_Å3_per_formula_unit": 21.1, "static_permittivity_tensor": [[14.3, 0, 0], [0, 17.6, 0], [0, 0, 18.1]], "electronic_permittivity_tensor": [[8.42, 0, 0], [0, 7.98, 0], [0, 0, 8.4]], "born_charges_e": [{"site": "Sr1", "mean": 2.03, "tensor": [[2.22, 0, 0], [0, 1.39, -0.06], [0, -0.12, 2.49]]}, {"site": "Sr2", "mean": 2.42, "tensor": [[2.18, 0, 0], [0, 3.18, -0.63], [0, -0.61, 1.9]]}, {"site": "Zn", "mean": 1.76, "tensor": [[2.05, 0, 0], [0, 1.43, -0.1], [0, 0.3, 1.79]]}, {"site": "P1", "mean": -3.07, "tensor": [[-3.42, 0, 0], [0, -3.06, -0.23], [0, -0.01, -2.74]]}, {"site": "P2", "mean": -3.14, "tensor": [[-3.04, 0, 0], [0, -2.94, 0.52], [0, 0.17, -3.44]]}], "infrared_active_frequencies_cm-1": [68, 71, 93, 95, 101, 112, 117, 140, 142, 155, 158, 177, 199, 210, 221, 236, 248, 253, 258, 264, 270, 280], "permittivity_that_each_adds": [1.0, 0.61, 0.06, 0.03, 0.02, 0.07, 0.01, 0.04, 0.0, 0.83, 0.12, 0.07, 1.43, 0.51, 1.34, 1.3, 0.06, 0.07, 0.58, 0.18, 0.01, 0.04], "other_optical_frequencies_cm-1": [87, 110, 137, 230, 258], "highest_polar_longitudinal_frequency_cm-1": 316}, "structure": {"cell": {"a": 4.197, "b": 16.093, "c": 7.395}, "sites": [["Sr", "4a", 0, 0.0348, 0], ["Sr", "4a", 0, 0.2064, 0.3281], ["Zn", "4a", 0, 0.4054, 0.1412], ["P", "4a", 0, 0.165, 0.7215], ["P", "4a", 0, 0.4385, 0.7982]], "relaxed_in": "r²SCAN+rVV10", "starting_structure": "a calculated one from the Alexandria database"}, "ground_state": {"method": "r²SCAN+rVV10", "program": "dft", "energy_above_hull_meV_per_atom": 0, "magnetic_order": "none"}, "notes_on_the_results": {"notes": ["The least direct gap is only 1.18 eV in r²SCAN+rVV10, whose gaps are usually too narrow, so the electronic permittivity and the figures that grow with it may be too large. In our tests r²SCAN's ε∞ was 7% above measurement in GaAs, but 29% in Cu₂O, whose band edge has d states.", "Of the 8.39 that the ions add to the mean permittivity, 1.43 comes from the vibration at 199 cm⁻¹ (kinetic energy 64% P, 21% Zn and 15% Sr), 1.34 from that at 221 cm⁻¹ (73% P and 17% Sr) and 1.30 from that at 236 cm⁻¹ (82% P and 16% Sr). The lowest vibration that adds 0.1 or more is at 68 cm⁻¹ (82% Zn and 12% Sr), and adds 1.00. The polar vibrations' mean frequency, weighted by what each adds and taken over inverse squares, is 128 cm⁻¹.", "The lowest optical vibration's kinetic energy is 82% Zn and 12% Sr, and the highest one's 89% P."]}, "run_times": {"this_property": ["r²SCAN+rVV10 finite-difference Γ-point phonons with their ground state (10 atoms, 120 k-points): 73 s on 16 vCPUs (AMD EPYC).", "r²SCAN DFPT permittivity and Born charges with their ground state (10 atoms, 120 k-points, 540-point k-mesh for the density and further k-points of its own for the field's response): 64 s on 16 vCPUs (AMD EPYC).", "Together these used 37 vCPU-minutes."]}}